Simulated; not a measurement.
{"formula": "Na2MoReO6", "space_group": "P2_1/c", "property": "orbital make-up of the electronic states", "method": {"name": "r²SCAN+U (U = 2.7 eV on Mo), with Löwdin's projections of the states", "program": "our DFT code", "known_error": "In our tests on eleven compounds of Cr to Ni, VASP's U, which acts on other orbitals than our DFT code's, gave the d states 1 to 9 points more of the valence edge, in one made the lowest empty state another band's, and moved the d states' centre up by up to 0.4 eV and the anion's p down by up to 0.6 in the five where those were compared, while another choice of orbitals often changes a share by 10 to 60% of itself."}, "notes": ["Our DFT code projects the states on free atoms' orbitals, made orthogonal by Löwdin's method, and our own script averages over energy, so counts and shares are approximate.", "A shell's centre is the mean energy of the middle 80% of its filled states, over all its element's atoms, and its marks are the means around their 10% and 90% points. Its count includes its share of the bonds, so a formally empty shell has one too.", "What a shell has below the lowest energy that is counted, as in the 2s bands of N, O and F, is left out, so its count can be short.", "Energies are from the valence-band top, and states are counted down to −12 eV. A shell may have gaps between its marks, so its centre is a mean and needn't be a level. Weight in a distant band can pull a mark far out, and the centre too.", "The U lowers the filled states of the shell that it acts on and raises the empty ones, so these figures depend on its size.", "The shares of the highest filled and the lowest empty state are means over any states that are degenerate with them. Those within 0.3 eV can differ, since a flatter band nearby can outweigh that state.", "The rest of the states lies in shells that aren't named, such as most elements' outer s, or in no orbital, as between the atoms. Most metals' empty p shells aren't projected on, so their neighbours' counts and shares take in part of that weight.", "These states are calculated without spin–orbit coupling, which would split Re 5d.", "The remaining notes are on the crystal's structure and ground state.", "The gap in r²SCAN+U may be too narrow, but a U on Mo or W can also open a gap in a crystal that is really a metal.", "r²SCAN+U can choose the wrong magnetic order, or give one to a crystal that really has none."], "caution": "The crystal's structure or ground state is in some doubt; see the notes after the results.", "values": {"filled_shells": {"Mo 4d": {"electrons_per_atom": 3.9, "centre_eV": -3.77, "lower_mark_eV": -7.4, "upper_mark_eV": -0.2}, "Re 5d": {"electrons_per_atom": 4.0, "centre_eV": -6.37, "lower_mark_eV": -7.9, "upper_mark_eV": -1.8}, "O 2p": {"electrons_per_atom": 4.9, "centre_eV": -4.43, "lower_mark_eV": -7.3, "upper_mark_eV": -2.3}}, "shares_within_0.3_eV_of_the_valence_band_top_percent": {"Mo 4d": 47, "O 2p": 39, "Re 5d": 12, "the rest": 3}, "shares_within_0.3_eV_of_the_conduction_band_bottom_percent": {"Re 5d": 46, "O 2p": 34, "Mo 4d": 16, "the rest": 5}, "shares_of_the_highest_filled_state_percent": {"Mo 4d": 47, "O 2p": 42, "Re 5d": 9, "the rest": 3}, "shares_of_the_lowest_empty_state_percent": {"Re 5d": 45, "O 2p": 31, "Mo 4d": 20, "the rest": 4}}, "structure": {"cell": {"a": 5.42, "b": 5.47, "c": 9.416, "beta": 125.13}, "sites": [["Na", "4e", 0.2548, 0.0252, 0.75], ["Mo", "2a", 0, 0, 0], ["Re", "2d", 0.5, 0, 0.5], ["O", "4e", 0.1966, 0.0111, 0.2599], ["O", "4e", 0.257, 0.7066, 0.0315], ["O", "4e", 0.3278, 0.2256, 0.0328]], "relaxed_in": "r²SCAN+U (U = 2.7 eV on Mo)", "starting_structure": "a calculated one from the Open Quantum Materials Database"}, "ground_state": {"method": "r²SCAN+U", "program": "our DFT code", "energy_above_hull_meV_per_atom": 4, "magnetic_order": "antiferromagnetic"}, "notes_on_the_results": {"notes": ["The remaining notes are on the crystal's structure and ground state.", "In its magnetic order, a distortion shifts atoms by up to 0.01 Å, which is averaged out in the structure that is given.", "The ground state's band edges weren't searched for again with spin–orbit coupling, so its gap with that may be too wide."]}, "run_times": {"this_property": ["Our DFT code, r²SCAN+U single point with density of states (40 atoms, 100 k-points, 8×8×8 k-mesh for the density of states, spin-polarised): 36 min on 16 vCPUs (Intel Xeon)."]}}